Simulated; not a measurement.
{"formula": "FePt", "space_group": "P4/mmm", "property": "dilute substitutional solute", "of": {"solute": "Nb"}, "method": {"name": "r²SCAN supercell, relaxed in a fixed cell and corrected for its strain", "program": "dft", "known_error": "In pure non-magnetic metals, plain r²SCAN missed 22 measured heats of solution by 0.13 eV on average and up to 0.5, 32 changes of volume by 0.6 Å³ and up to 3.8, with transition metals' the worst, and 18 bindings with a vacancy by 0.07 eV and up to 0.2, and all three heats at saturation were 0.3 to 0.7 eV too high; no compound was checked; no magnet was checked in this functional."}, "notes": ["Those differ slightly, which adds to the error of any difference between the runs, and can by itself fail a check.", "One atom of Nb took the place of one of Fe or Pt in a ferromagnetic supercell of 64 atoms that repeats every 10.7 Å, and the atoms were relaxed in the fixed cell. Each of two unlike sites was calculated.", "No site between the atoms was calculated. Each relaxation kept its starting symmetry, so a lower form with less would have been missed. Zero-point motion and the entropy of vibrations are left out.", "The values leave out spin–orbit coupling.", "The remaining notes are on the crystal's structure and ground state.", "r²SCAN can give a metal moments that are too large, or that the real one lacks, and can choose the wrong order."], "structure": {"cell": {"a": 2.732, "c": 3.726}, "sites": [["Fe", "1a", 0, 0, 0], ["Pt", "1d", 0.5, 0.5, 0.5]], "relaxed_in": "r²SCAN", "starting_structure": "a measured one from the Crystallography Open Database"}, "values": {"replaces": "Fe", "heat_of_solution_from_its_element_eV": -1.32, "chemical_potential_of_the_replaced_atom_for_that_heat_from_its_element_eV": -0.43, "heat_of_solution_at_saturation_eV": 0.13, "change_of_volume_Å3_per_solute_atom": 4.6, "solute_moment_μB": -0.5}, "ground_state": {"method": "r²SCAN", "program": "dft", "energy_above_hull_meV_per_atom": 0, "magnetic_order": "ferromagnetic"}, "notes_on_the_results": {"notes": ["Its heat of solution on Fe is −1.32 eV, counted from bcc Nb (space group Im-3m), so dissolving it gives off heat. That is for the growth of the host that favours the solute most, with a chemical potential, counted from the element at 0 K, of −0.43 eV for Fe, in equilibrium with solid Fe₃Pt₅ from Alexandria. It would be 0.22 eV on Pt, in the growth that favours each. So those differences aren't site preferences. In a growth in which the host is poorest in Fe, the Nb prefers the site of Fe to that of Pt by 1.89 eV. In a growth in which the host is poorest in Pt, the Nb prefers the site of Fe to that of Pt by 1.18 eV. At saturation the heat on Fe is 0.13 eV, with chemical potentials, counted from the elements at 0 K, of −1.10 eV for Nb and −0.07 eV for Fe, in equilibrium with solid Fe₃Pt from Alexandria and solid NbPt₂ from the Materials Project. That heat depends on how stable solid Fe₃Pt really is, for which only a predicted structure was used. The higher that is, the less dissolves.", "Relaxing moves the nearest atoms: 8 Pt by 0.02 Å outwards on average; 4 Fe by 0.05 Å outwards on average. By the cell's stress and the host's bulk modulus, each atom of Nb would swell the crystal by 4.6 Å³, or 33% of a mean atom's volume. For the fixed cell's strain, 0.01 eV has been taken off its energy there. The Nb has a moment of 0.50 μB, against the host's. It changes the crystal's net moment by −5.14 μB."]}, "run_times": {"this_property": ["Choice of a supercell: 3 s on 16 vCPUs (Intel Xeon).", "r²SCAN single point, 3 runs (2 atoms, 6,144 k-points, spin-polarised): 12 to 16 s each on 4 vCPUs (AMD EPYC), summing to 43 s.", "r²SCAN single point, 5 runs (64 atoms, spin-polarised): from 44 s (16 k-points) to 3.2 min (192 k-points) on 16 vCPUs (AMD EPYC), summing to 11 min.", "r²SCAN relaxation in a fixed cell, 4 runs (64 atoms, 16 k-points, spin-polarised): from 64 s (3 steps) to 2.1 min (6 steps) on 16 vCPUs (AMD EPYC), summing to 6.3 min.", "r²SCAN single point, 2 runs (64 atoms, 16 k-points, spin-polarised): 2.4 to 2.6 min each on 16 vCPUs (AMD EPYC).", "Together these used 5.9 vCPU-hours.", "Its runs, timed or not, include those on the perfect crystal, but not any shared ones behind its elements' energies and its competing phases."]}}